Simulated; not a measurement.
{"formula": "MgMoN2", "space_group": "P6_3/mmc", "property": "vacancy", "of": {"defect": "Mo vacancy", "charge": 0}, "method": {"name": "r²SCAN supercell, relaxed in a fixed cell", "program": "dft", "known_error": "In 25 pure metals the vacancy's energy was 0.3 eV from the measured one on average and up to 1.1 eV off, and five vacancies other than O's in compounds with a gap were 0.2 to 1.1 eV too low; no alloy or metallic compound was checked, and of magnetic compounds only two oxides, whose O vacancies were 0.3 and 0.9 eV too high."}, "notes": ["Only the neutral defect was calculated, though in a crystal with a gap a charged one may cost less."], "values": {"formation_energy_with_its_atom_put_in_its_element_eV": null, "element_as": null, "change_of_net_moment_muB": null}, "structure": {"cell": {"a": 2.909, "c": 10.527}, "sites": [["Mg", "2a", 0, 0, 0], ["Mo", "2c", "1/3", "2/3", 0.25], ["N", "4f", "1/3", "2/3", 0.6275]], "relaxed_in": "r²SCAN", "starting_structure": "a measured one from the Crystallography Open Database"}, "ground_state": {"method": "r²SCAN", "program": "dft", "energy_above_hull_meV_per_atom": 0, "magnetic_order": "none"}, "notes_on_the_results": {"notes": ["Its energy isn't settled. The electrons or holes that it frees crowd the bands of so small a supercell, which can make its energy far too high. In a supercell of 96 atoms that repeats every 10.1 Å, the calculation gave 5.70 eV for the vacancy, against bcc Mo (space group Im-3m). That is after 1.56 eV was taken off, by an estimate, for electrons or holes that crowd the bands. A lone vacancy's energy in this crystal may be very different, so nothing here counts as a value. A learned potential (PET-OMat) gave DFT its first guess. Five further starting structures for DFT had a new bond or two between the vacancy's anions. Those gave no clearly lower form.", "The remaining notes are on the crystal's structure and ground state.", "At its size, the gap in r²SCAN is typically 20 to 40% too narrow, by our tests, and can be under half the real one."]}, "run_times": {"this_property": ["The learned potential PET-OMat, relaxations of a supercell with a vacancy (95 atoms, 1 defect position): 34 s on 16 vCPUs (Intel Xeon).", "r²SCAN relaxation in a fixed cell, 8 runs (3×3×3 k-mesh): from 53 s (96 atoms, 5 steps) to 3.9 min (95 atoms, 14 steps) on 16 vCPUs, summing to 19 min.", "r²SCAN single point, 14 runs (95 atoms): from 45 s (3×3×3 k-mesh) to 2.6 min (3×3×3 k-mesh, spin-polarised) on 16 vCPUs, summing to 27 min.", "r²SCAN single point, 2 runs (8 atoms): 6 s (324 k-points) and 7 s (768 k-points) on 4 vCPUs (AMD EPYC).", "Together these used 12 vCPU-hours.", "Its runs, timed or not, include those on the perfect crystal, but not any shared ones behind its element's energy."]}}